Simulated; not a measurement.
{"material": "amorphous C₅₂Si₂₅H₂₃ at 2.574 g/cm³", "family": "covalent amorphous films", "design": {"base": "C", "second": "Si", "second_percent": 25, "third": "H", "third_percent": 23, "fourth": null, "fourth_percent": 0, "packing": 102}, "nominal_atomic_percent": {"C": 52.0, "H": 23.0, "Si": 25.0}, "method": "One cell of this glass, which learned potentials quenched from the melt and DFT then relaxed. One cell's values scatter about the glass's. Springs hindered gas molecules from forming while it was hot, and where there is Si they also hinder any O from bonding to C or H. The density is an input. So fast a quench leaves far more dangling bonds than a real film has, and the composition may really crystallise or unmix. VASP then calculated the cells in r²SCAN+rVV10 at one k-point, without spin. A cell counts as relaxed if no force is over 0.15 eV/Å. A learned potential proposes how the ions follow a strain or a field, and directions in which it slides are pinned. That can leave one cell's modulus a fifth too high. The moduli are Voigt's averages, an upper bound. Neighbours are counted within 0.4 Å of the sum of their covalent radii but not across four-membered rings, and their means are over the atoms other than hydrogen. The mean bond length averages each kind of bond's median, and leaves out bonds to hydrogen. The formation energy is from the elements' crystals and molecules, whose runs had their own cutoff and k-meshes, with no correction. The electrons' responses are plain r²SCAN's. The spectrum is of independent electrons on a finer mesh, with the empty bands raised by HSE06's shift. The index is at 633 nm, from ε∞ in a finite field, with that spectrum's dispersion. A defect's absorption can pull a cell's index below √ε∞.", "check_against_measurements": {"summary": "Against measurements on deposited films, at their measured densities, this method's mean error, and its root-mean-square error in a change, were: Young's modulus 15% high and 31% (9 cases, and 4 with no value); index 31% high and 76% (10 cases, and 7 with no value); dielectric constant κ 4% low and 23% (13 cases, and 1 with no value). Over amorphous materials of all sorts, they were 1% high and 2% for 50 bond lengths, and 1% high and 13% for 53 coordination numbers. The index did no better than predicting no change. No formation energy or thermal conductivity was compared.", "properties": {"Young's modulus": {"bar": "missed, with an error in a change of 31%, against a bar of 22% and 143% for predicting no change", "least_change_taken_as_resolved": "37%"}, "dielectric constant κ": {"bar": "missed, with an error in a change of 23%, against a bar of 15% and 40% for predicting no change", "least_change_taken_as_resolved": "27%"}, "mean bond length": {"bar": "missed, with an error in a change of 2.7% among films, against a bar of 2% and 22% for predicting no change", "least_change_taken_as_resolved": "4%"}, "mean coordination number": {"bar": "missed, with an error in a change of 13% (15% among films), against a bar of 10% and 69% for predicting no change", "least_change_taken_as_resolved": "17%"}}, "failed": {"refractive index": "an error in a change of 76%, against a bar of 3.5% and 18% for predicting no change"}}, "atoms_in_the_cell": {"C": 63, "H": 28, "Si": 30}, "density_g_per_cm3": 2.574, "youngs_modulus_gpa": 210.034, "mean_coordination": 3.72, "mean_bond_length_angstrom": 1.78, "formation_energy_ev_per_atom": 0.276, "pressure_gpa": 11.528, "bulk_modulus_gpa": 157.09, "shear_modulus_gpa": 82.227, "failures": [], "structure_from_the_learned_potential": {"cubic_cell_side_angstrom": 10.164, "positions_angstrom": {"C": [[9.406, 6.305, 1.848], [4.273, 3.744, 5.15], [10.065, 10.158, 5.426], [7.661, 1.649, 0.566], [4.495, 3.787, 7.565], [5.317, 8.272, 3.751], [8.514, 5.349, 2.298], [0.536, 3.651, 5.549], [8.17, 3.072, 0.181], [2.555, 9.0, 4.904], [10.122, 1.799, 9.197], [4.611, 0.423, 7.901], [3.848, 3.81, 8.807], [9.755, 3.631, 6.656], [2.618, 4.475, 8.922], [6.217, 1.658, 0.466], [8.602, 2.648, 4.411], [7.457, 0.247, 3.711], [4.961, 3.883, 2.202], [2.838, 4.242, 1.145], [7.997, 1.038, 6.871], [0.807, 5.868, 7.957], [4.896, 7.276, 6.504], [2.648, 9.052, 7.908], [7.264, 8.455, 9.214], [6.074, 6.295, 8.921], [1.837, 1.802, 3.948], [8.0, 9.732, 7.282], [6.487, 3.672, 6.183], [6.814, 9.072, 6.409], [1.993, 5.046, 7.784], [1.154, 9.399, 8.335], [2.423, 4.572, 2.516], [8.372, 7.729, 4.101], [6.484, 3.104, 8.639], [1.718, 4.472, 5.342], [6.902, 6.015, 10.15], [5.666, 3.597, 5.043], [2.054, 4.534, 0.032], [6.495, 7.595, 8.332], [3.355, 0.167, 7.542], [0.632, 4.961, 0.128], [4.134, 3.726, 1.041], [3.284, 9.947, 2.116], [5.866, 3.522, 7.466], [3.863, 7.439, 0.857], [4.656, 0.797, 4.556], [4.205, 0.378, 1.134], [6.104, 7.947, 7.077], [3.774, 4.111, 6.428], [0.968, 4.861, 2.564], [5.711, 2.587, 9.718], [2.417, 1.156, 6.913], [7.945, 9.538, 8.748], [0.537, 5.786, 1.43], [5.419, 0.901, 1.43], [2.502, 4.672, 6.548], [8.031, 2.973, 3.041], [0.166, 5.757, 9.144], [0.095, 3.637, 2.424], [8.874, 4.041, 2.516], [4.494, 3.274, 9.926], [7.894, 3.308, 8.859]], "H": [[9.375, 6.246, 9.273], [7.484, 5.625, 2.551], [9.957, 4.375, 7.407], [4.637, 6.432, 7.147], [1.262, 6.586, 1.284], [3.663, 6.406, 0.581], [2.921, 2.101, 6.733], [4.0, 1.64, 4.651], [1.928, 1.956, 1.217], [6.091, 9.892, 6.407], [3.881, 0.432, 0.102], [3.161, 8.562, 8.738], [7.861, 5.605, 9.862], [5.067, 1.363, 7.642], [7.547, 3.77, 0.722], [6.42, 5.283, 0.625], [6.981, 1.407, 7.011], [2.253, 6.854, 6.377], [5.007, 6.255, 9.146], [3.389, 6.531, 4.527], [5.179, 0.691, 5.495], [9.913, 7.756, 10.067], [4.176, 7.975, 10.121], [2.959, 5.505, 2.785], [8.114, 4.355, 8.6], [2.505, 1.382, 9.535], [6.234, 5.534, 8.16], [5.192, 9.882, 8.481]], "Si": [[3.093, 8.044, 6.393], [9.048, 2.32, 7.785], [5.342, 7.519, 2.024], [8.894, 0.513, 9.889], [0.236, 2.71, 4.038], [10.044, 9.952, 1.748], [8.755, 6.084, 4.929], [2.829, 3.52, 4.036], [1.474, 1.068, 8.55], [5.88, 1.031, 3.242], [9.971, 8.504, 4.641], [0.803, 8.769, 10.056], [1.687, 0.5, 5.304], [8.861, 7.983, 2.274], [6.207, 3.207, 3.283], [1.861, 0.969, 2.31], [0.782, 5.715, 4.261], [7.169, 7.723, 0.731], [6.967, 8.808, 4.46], [4.871, 6.73, 4.711], [8.283, 1.218, 2.29], [8.204, 3.954, 5.639], [9.945, 6.882, 6.713], [9.842, 9.139, 7.063], [2.439, 8.381, 1.539], [1.695, 7.788, 3.717], [10.002, 3.208, 0.451], [8.485, 0.977, 5.092], [5.389, 5.444, 2.928], [3.941, 9.487, 3.844]]}}, "structure_relaxed_by_dft": {"cubic_cell_side_angstrom": 10.164, "positions_angstrom": {"C": [[9.368, 6.343, 1.81], [4.266, 3.818, 5.153], [10.076, 0.004, 5.447], [7.662, 1.619, 0.557], [4.456, 3.717, 7.567], [5.358, 8.305, 3.71], [8.494, 5.368, 2.331], [0.513, 3.745, 5.516], [8.163, 3.05, 0.168], [2.556, 8.979, 4.886], [10.159, 1.807, 9.207], [4.625, 0.321, 7.952], [3.825, 3.783, 8.812], [9.75, 3.658, 6.64], [2.614, 4.484, 8.919], [6.202, 1.623, 0.485], [8.579, 2.682, 4.412], [7.483, 0.277, 3.713], [4.899, 3.901, 2.244], [2.832, 4.284, 1.128], [7.996, 1.046, 6.886], [0.802, 5.893, 7.955], [4.893, 7.271, 6.474], [2.62, 8.978, 7.911], [7.325, 8.383, 9.183], [6.056, 6.253, 8.883], [1.835, 1.848, 3.978], [7.984, 9.744, 7.287], [6.465, 3.663, 6.205], [6.794, 9.1, 6.414], [1.973, 5.042, 7.781], [1.154, 9.39, 8.372], [2.397, 4.599, 2.491], [8.38, 7.733, 4.138], [6.465, 3.031, 8.637], [1.71, 4.498, 5.342], [6.892, 5.944, 10.107], [5.651, 3.664, 5.052], [2.047, 4.574, 0.023], [6.5, 7.558, 8.302], [3.368, 0.087, 7.573], [0.615, 4.975, 0.107], [4.13, 3.755, 1.028], [3.283, 9.958, 2.158], [5.837, 3.444, 7.473], [3.908, 7.519, 0.821], [4.645, 0.816, 4.597], [4.23, 0.346, 1.173], [6.097, 7.946, 7.068], [3.749, 4.085, 6.445], [0.938, 4.868, 2.527], [5.689, 2.528, 9.732], [2.46, 1.109, 6.94], [7.961, 9.498, 8.746], [0.498, 5.789, 1.397], [5.427, 0.896, 1.481], [2.482, 4.676, 6.557], [8.001, 2.992, 3.036], [0.155, 5.78, 9.139], [0.069, 3.638, 2.365], [8.828, 4.063, 2.491], [4.486, 3.262, 9.936], [7.885, 3.279, 8.849]], "H": [[9.371, 6.286, 9.277], [7.474, 5.66, 2.622], [9.947, 4.387, 7.414], [4.646, 6.386, 7.074], [1.244, 6.581, 1.267], [3.72, 6.489, 0.517], [3.001, 2.037, 6.773], [3.982, 1.661, 4.65], [2.101, 2.022, 1.255], [6.057, 9.915, 6.421], [3.92, 0.367, 0.128], [3.127, 8.456, 8.727], [7.839, 5.505, 9.819], [5.095, 1.263, 7.719], [7.541, 3.739, 0.72], [6.395, 5.223, 0.588], [6.992, 1.446, 7.06], [2.294, 6.787, 6.255], [4.99, 6.235, 9.126], [3.475, 6.525, 4.349], [5.142, 0.72, 5.555], [9.883, 7.754, 10.124], [4.196, 8.096, 10.098], [2.908, 5.54, 2.786], [8.079, 4.334, 8.585], [2.554, 1.32, 9.593], [6.194, 5.488, 8.12], [5.194, 9.766, 8.53]], "Si": [[3.078, 8.004, 6.376], [9.068, 2.327, 7.781], [5.404, 7.617, 1.959], [8.9, 0.507, 9.877], [0.217, 2.756, 4.008], [10.084, 10.009, 1.799], [8.768, 6.094, 4.976], [2.85, 3.578, 4.017], [1.521, 1.062, 8.585], [5.88, 1.063, 3.298], [9.993, 8.462, 4.729], [0.773, 8.758, 10.079], [1.701, 0.499, 5.315], [8.89, 8.011, 2.312], [6.192, 3.23, 3.308], [1.908, 1.03, 2.321], [0.741, 5.734, 4.206], [7.275, 7.628, 0.692], [6.986, 8.84, 4.47], [4.937, 6.743, 4.676], [8.263, 1.245, 2.287], [8.168, 3.976, 5.653], [9.942, 6.946, 6.75], [9.834, 9.176, 7.105], [2.462, 8.403, 1.533], [1.679, 7.8, 3.682], [9.989, 3.228, 0.422], [8.501, 1.006, 5.112], [5.392, 5.496, 2.822], [3.953, 9.496, 3.865]]}}, "run_times": ["melt and quenches on learned NEPs in LAMMPS, and an anneal on PET-MAD-S 1.6, 6 runs (121 to 123 atoms): 3,813 to 4,821 s each on 4 vCPUs (AMD EPYC, Intel Xeon).", "r²SCAN+rVV10 relaxation in VASP, 6 runs (121 to 123 atoms): 493 to 1,069 s each on 16 vCPUs (AMD EPYC).", "r²SCAN response to a field in VASP, with no result, 2 runs: 46 to 69 s each on 16 vCPUs (AMD EPYC, Intel Xeon).", "r²SCAN+rVV10 elastic constants in VASP, 6 runs (121 to 123 atoms): 758 to 1,373 s each on 16 vCPUs (AMD EPYC, Intel Xeon).", "HSE06 levels in VASP, 4 runs (121 to 122 atoms): 67 to 353 s each on 16 vCPUs (AMD EPYC, Intel Xeon).", "r²SCAN optical spectrum in VASP, 4 runs (121 to 122 atoms): 256 to 376 s each on 16 vCPUs (AMD EPYC, Intel Xeon).", "r²SCAN response to a field in VASP, 2 runs (121 to 122 atoms): 1,102 to 1,440 s each on 16 vCPUs (AMD EPYC).", "r²SCAN+rVV10 force constants in VASP, with no result: 509 s on 16 vCPUs (AMD EPYC).", "r²SCAN+rVV10 force constants in VASP (122 atoms): 579 s on 16 vCPUs (Intel Xeon)."]}